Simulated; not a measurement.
{"formula": "NaScAs2O7", "space_group": "C2", "property": "refractive index and optical absorption", "method": {"name": "r²SCAN by independent particles, moved to HSE06's gap, without excitons, local fields, phonons or spin–orbit coupling", "program": "dft", "known_error": "In our tests on 54 crystals with direct gaps over 1.2 eV, it missed the refractive index measured below the gap by 3% on average, while Abbe numbers were about a quarter too high, and absorption near the edge was often only half the measured."}, "notes": ["The remaining notes are on the crystal's structure and ground state.", "The gap in r²SCAN is typically 20 to 30% too narrow, by our tests."], "values": {"refractive_index_at_long_wavelengths": 1.73, "electronic_permittivity": 3.01, "refractive_index_at_589_nm": 1.76, "refractive_index_at_589_nm_by_polarisation": {"at 23° from a": 1.74, "at 35° from c": 1.76, "along b": 1.77}, "birefringence_at_long_wavelengths": 0.023, "birefringence_at_589_nm": 0.023, "abbe_number": 47, "onset_of_direct_absorption_at_1_per_μm_eV": 5.96, "onset_above_band_gap_eV": 0.1, "onset_of_direct_absorption_at_10_per_μm_eV": 6.64, "direct_absorption_at_589_nm_per_μm": 0, "efficiency_of_an_ideal_solar_cell_0.5_μm_thick_by_direct_absorption_percent": 0.0}, "structure": {"cell": {"a": 6.959, "b": 8.74, "c": 4.828, "beta": 101.97}, "sites": [["Na", "2a", 0, 0, 0], ["Sc", "2a", 0, 0.3851, 0], ["As", "4c", 0.2143, 0.7162, 0.414], ["O", "2b", 0, 0.7925, 0.5], ["O", "4c", 0.123, 0.2051, 0.2807], ["O", "4c", 0.1685, 0.5476, 0.2535], ["O", "4c", 0.2384, 0.3531, 0.8039]], "relaxed_in": "r²SCAN", "starting_structure": "a calculated one from the Materials Project"}, "ground_state": {"method": "r²SCAN", "program": "dft", "energy_above_hull_meV_per_atom": 0, "magnetic_order": "none"}, "notes_on_the_results": {"notes": ["Every transition is moved up by 1.24 eV, which makes the least direct gap 5.90 eV, as in HSE06. The band gap in HSE06 is 5.86 eV, and without phonons nothing is absorbed between the two.", "The transition across r²SCAN's least direct gap, at Γ, is allowed: its Kane energy 2|p|²/m is 1.31 eV, as a mean over polarisations.", "Some polarisation reaches 1 per μm at 5.91 eV, and at 6.37 eV all of them do, a spread of 0.46 eV. The first polarisation lies at 38° from a and the last along b, 90° apart.", "Up to 13 eV, the mean ε₂, smoothed, has peaks of 3.6 at 7.9 eV and 3.9 at 11.0 eV.", "The onsets share the error of HSE06's gap. In our tests on crystals other than halides to which it gave 4 to 6 eV, HSE06 missed 14 measured band gaps by 0.4 eV on average, nearly always too narrow, and 28 edges of absorption by as much, either way."]}, "run_times": {"this_property": ["HSE06 single point with band energies (11 atoms, 36 k-points, bands at 5 k-points): 16 s on 16 vCPUs (AMD EPYC).", "r²SCAN single point with independent-particle optics, 2 runs (11 atoms, 120 k-points): 18 s (1 k-point for the optics, 26 empty bands) and 2.6 min (38 empty bands) on 4 vCPUs (AMD EPYC).", "Together these used 16 vCPU-minutes."]}}